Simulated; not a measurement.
{"formula": "Ag2AuAlF6", "space_group": "C2/m", "property": "lattice thermal conductivity", "of": {"temperature_K": 600}, "method": {"name": "the phonons' Boltzmann equation with three-phonon, four-phonon and isotope scattering, and wave-like tunnelling between branches, on forces from r²SCAN", "program": "The DFT code, phono3py 4.13 and FourPhonon 1.3, with our own scripts for the force constants", "known_error": "In our tests near 300 K, some in PBEsol, crystals that were too anharmonic for this method or had imaginary modes came out at 0.3 to 4 times the measured value."}, "notes": ["The crystal is taken as perfectly ordered, and any mixing of its elements on one kind of site, as in a solid solution, would usually lower the conductivity, and greatly if their masses differ widely.", "An element's sites are numbered in the order in which the structure lists them.", "Wavevectors q are in the reciprocal axes of the conventional cell. After ≡ comes the shortest equivalent one.", "The values leave out spin–orbit coupling.", "The remaining notes are on the crystal's structure and ground state.", "r²SCAN puts Cu's and Ag's filled d levels too high, so such a compound's gap is typically 1 to 2 eV too narrow, and can close."], "caution": "Some of these results are doubtful; see the notes after them.", "structure": {"cell": {"a": 6.937, "b": 8.334, "c": 5.043, "beta": 111.84}, "sites": [["Ag", "4g", 0, 0.1757, 0], ["Au", "2c", 0, 0, 0.5], ["Al", "2d", 0, 0.5, 0.5], ["F", "4i", 0.3141, 0, 0.6873], ["F", "8j", 0.149, 0.3477, 0.7383]], "relaxed_in": "r²SCAN", "starting_structure": "a calculated one from the Alexandria database"}, "values": {"conductivity_W_per_m_K": null}, "ground_state": {"method": "r²SCAN", "program": "dft", "energy_above_hull_meV_per_atom": 47, "magnetic_order": "none"}, "notes_on_the_results": {"notes": ["The conductivity isn't settled, since at 600 K the calculated widths of its phonons are on average 15.0% of their frequencies, and we trust this perturbation theory only up to 8%. Without four-phonon scattering, whose calculated rates are unsure once they are so high, the mean width would be 8.7%. The fitted force constants give no imaginary phonon.", "The solution itself came to 0.94 W/(m K), as a mean over directions. That and the figures below may be far off, and count as no values. In our tests, crystals that were too anharmonic mostly came out at 0.4 to 0.9 times their measured conductivities, but CuI at 4 times. The force constants were fitted to the forces in 142 randomly displaced supercells, with Born charges found by perturbation theory with r²SCAN.", "By direction, the solution came to 1.41 W/(m K) along a, 0.57 along b and 0.77 along c, and its principal values are 0.57, 0.77 and 1.48. The lowest lies along b.", "The heat capacity is 2.93 MJ/(m³ K). In displacements as large as classical thermal motion's, the cubic forces are 29% of the harmonic ones. The strongest bonds set that figure, which says little of a loosely held atom. Over all the modes, most of which carry little heat, the phonons' widths are on average 15.0% of their frequencies, and would be 8.7% without four-phonon scattering. Four-phonon collisions make 39% of the scattering of those that carry the heat.", "Half of the heat is carried by phonons below 40 cm⁻¹, and nine tenths below 291, in a spectrum that reaches 661. Half is carried by free paths of over 2.4 nm, in modes that hold 1.4% of the heat capacity. Half is carried by phonons that are faster than 1.7 km/s, and half by those that live longer than 1.3 ps. These medians follow whichever modes still carry the heat, so more scattering can raise them. Those figures are of the mean over directions. In the worst one, half of the heat is carried by modes that hold 0.48% of the heat capacity, and the carriers' velocities have a median component that way of 1.1 km/s, and their lifetimes a median of 1.8 ps. In the best, those are 0.78%, 1.7 km/s and 1.3 ps.", "By frequency, in steps of 50 cm⁻¹ from zero, the shares of the heat are 60, 17, 8, 2, 2, 1, 1, 1 and 2%, with 5% above 450. By branch, counted from the lowest at each wavevector, the first 6 carry 16, 32, 16, 2, 2 and 3%, and the other 24 together 29%.", "These are the 8 modes with the largest shares of the heat on this mesh of 1,078 wavevectors, each with its number of equivalent wavevectors, its frequency, speed and lifetime, and their joint share: branch 2 at q = (0, 1/7, 1/11), ×4, 17 cm⁻¹, 3.5 km/s, 8.1 ps, 3.4%; branch 2 at q = (0, 0, 1/11), ×2, 15 cm⁻¹, 3.1 km/s, 12 ps, 2.4%; branch 3 at q = (1/7, 1/7, 0), ×4, 40 cm⁻¹, 4.5 km/s, 2.5 ps, 1.9%; branch 3 at q = (1/7, 0, −1/11), ×2, 28 cm⁻¹, 4.5 km/s, 3.6 ps, 1.6%; branch 3 at q = (1/7, 0, 0), ×2, 39 cm⁻¹, 4.8 km/s, 3.0 ps, 1.6%; branch 3 at q = (0, 1/7, 0), ×2, 18 cm⁻¹, 3.0 km/s, 9.3 ps, 1.5%; branch 2 at q = (1/7, 1/7, −1/11), ×4, 23 cm⁻¹, 2.7 km/s, 5.3 ps, 1.4%; branch 3 at q = (0, 0, 1/11), ×2, 23 cm⁻¹, 3.5 km/s, 5.0 ps, 1.3%. The modes nearest Γ also stand for the longer waves that the mesh misses, so their shares, and those of the lowest frequencies, depend on the mesh. The four-phonon rates are sampled at random, so the lifetime and share of a mode that is scattered mostly that way can be far off.", "It would be 43% higher without four-phonon scattering, the same with one isotope of each element, and the same by relaxation times, which treat every collision as resisting the flow. Tunnelling between modes gives 48% of it, or 0.45 W/(m K), which is left out of the shares of the heat above. Our own correction for the longest sound waves, which phono3py's mesh samples poorly, gives 6% of the conductivity. In grains of 100 nm, whose walls scatter every phonon, it is 0.90 W/(m K), or 96% as much. That includes 0.45 W/(m K) of tunnelling, which was calculated again with the walls' scattering added to the modes' widths. Of the heat in those grains, tunnelling aside, half is carried below 43 cm⁻¹ and nine tenths below 309, and the lowest three branches carry 62%. With tunnelling, the conductivity within such a grain is 1.35 W/(m K) along a, 0.55 along b and 0.75 along c. Tunnelling isn't calculated again for the mean values without four-phonon scattering and with one isotope of each element, but is held at 0.45 W/(m K).", "By the fitted force constants, the lowest optical mode at Γ is 57 cm⁻¹, with 76% of its kinetic energy on Ag and 24% on F (18% on F2); and the lowest mode of the waves that double the cell, at the zone-boundary point q = (1, 0, 0) ≡ (0, 1, 0), is 32 cm⁻¹, with 43% of its kinetic energy on Au, 41% on Ag and 13% on F. Under 40 cm⁻¹ the fit can be off by tens of cm⁻¹, and can hide a weak instability. A mode can be low because its atoms are heavy, so these shares needn't show which atom is held most loosely.", "At 600 K its phonons are strongly damped. Heat then also shifts their frequencies, which is left out, and can change the value by a third or more.", "A separate calculation of its harmonic spectrum, by frozen waves, found no imaginary mode at its own wavevectors."]}, "run_times": {"this_property": ["Drawing of randomly displaced supercells: 2 s on 4 vCPUs (AMD EPYC).", "r²SCAN single point, 72 runs: from 8 s (40 atoms, 18 k-points) to 27 s (50 atoms, 36 k-points) on 16 vCPUs (AMD EPYC), summing to 15 min.", "r²SCAN single point, 74 runs: from 10 s (30 atoms, 12 k-points) to 37 s (40 atoms, 12 k-points) on 4 vCPUs (AMD EPYC), summing to 29 min.", "r²SCAN DFPT permittivity and Born charges with their ground state (10 atoms, 120 k-points, further k-points of its own for the field's response): 24 s on 16 vCPUs (AMD EPYC).", "phono3py and FourPhonon, phonon Boltzmann transport with three-phonon scattering and randomly sampled four-phonon processes, after a fit of force constants to given forces (10 atoms, 1,078 three-phonon q-points): 6.1 min on 16 vCPUs (AMD EPYC).", "Together these used 7.6 vCPU-hours."]}}